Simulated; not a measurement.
{"material": "amorphous SiO₂/largely crystalline HfO₂ with an oxide layer of 50% Hg and 50% Sc", "family": "dipole layers between amorphous silica and largely crystalline hafnia", "design": {"dopant": "Sc", "codopant": "Hg", "share": 50}, "added_cations_1e14_per_cm2": {"Hg": 3.63, "Sc": 3.63}, "method": "Learned potentials made this structure. NEP89 quenched the two films, and PET-MAD relaxed them, and then, with every mass set to 25 u, melted the middle of the stack at 5000 K, held it at 3200 K for 4.5 ps, cooled it to 1400 K in 9 ps and then to 100 K, and relaxed it. r²SCAN at 500 eV (PAW, Γ point, dipole correction) then relaxed it for up to 12 steps, towards 0.12 eV/Å. Atoms tagged 0 stayed where the potentials put them, and those tagged 2 moved as one body. The undoped stacks' and crystalline oxides' values were calculated beforehand in the DFT code, with the same PAW files. A threshold shift is the vacuum step of a blank, which is the same stack with a layer of HfO₂, less this stack's.", "check_against_measurements": "This method missed its check: for six elements, differences between mean shifts were 0.32 V off, where 0.25 was allowed and predicting no change gives 0.44. That supports a large change's direction, and not its size. The other quantities are unchecked. No measured shift was compared for Hg. Measured with Sc alone, in other stacks: −0.05 V for a whole film of its oxide, with fixed charge taken out (Adachi et al., ECS Transactions 11(4), 157, 2007).", "limits": "There is no silicon channel, gate metal or fixed charge, and the layer was put at the interface by hand. The potentials have no explicit long-range electrostatics. PET-MAD's energies favour large dipoles more than r²SCAN's do, so it probably exaggerates differences between layers. The slab's free faces can set its gap. The melt's height is fixed by an assumed volume for each oxide, which the added thickness mostly repeats.", "note": "This is one small glass. Its step scatters from glass to glass by 0.6 to 1.2 V, depending on the layer, so only the mean of many is a prediction. A state's shares are as the DFT code divides it among the atoms, and another division would give other shares.", "zero_of_the_shifts": "The blank only adds HfO₂ to HfO₂, which should shift nothing, yet its vacuum step lies 0.26 ± 0.05 V from that of the stack with no layer, for an unknown cause. So the zero of these shifts is unsure by about that much, and those from the blank were mostly more negative than the measured ones.", "r2SCAN": {"vacuum_step_hafnia_less_silica_eV": -0.165, "slab_gap_eV": 2.748, "highest_filled_state_shares": {"Si": 0.0, "O": 0.94, "Hf": 0.03, "Hg": 0.01, "Sc": 0.02}, "lowest_empty_state_shares": {"Si": 0.0, "O": 0.49, "Hf": 0.08, "Hg": 0.4, "Sc": 0.02}, "threshold_shift_V": -1.239, "largest_force_left_eV_per_angstrom": 0.11, "dopants": {"Hg": {"effective_coordination_number": 2.2, "oxygen_bond_angstrom": 2.036, "share_of_its_oxygens_on_Si": 0.11, "share_of_its_oxygens_on_Hf": 0.67}, "Sc": {"effective_coordination_number": 4.81, "oxygen_bond_angstrom": 2.069, "share_of_its_oxygens_on_Si": 0.13, "share_of_its_oxygens_on_Hf": 0.67}}, "Si_O_Si_bridges": 47, "oxygens_on_one_Si": 2, "O_O_bonds": 0}, "structure_from_the_learned_potentials": {"cell_angstrom": [10.5, 10.5, 29.0], "elements": "Si O Si O O Si Si O Si O O O O Si O Si O O O O Si O Si O O Si Si Si O O O O Si O O Si O O O Si O O O Si O Si O O O O O O O Si Si O O O O O O O Si Si Si O Si O O Si O O O Hf O O O Hf Hf O Hf O O O O O O O O O O Hf O O O Hf O O O Hf O O O O O Hf O O O Hf O Hf O Hf Hf O Hf O O O O O Hf Hf O Hf Hf O O O Hf O Hf Hf O O Hf O O O Hf O Hf Hf O O O Hg Sc O Hg O Hg Sc O Sc O Sc O Hg O O", "tags": "000011000110111111111010000111101010110101001101010011001110000000001100122111212212122122211111112122112221221221221211122211112212211221222111111111111111111111", "positions_angstrom": [[4.75, 7.036, 8.704], [2.42, 5.132, 5.958], [0.911, 1.338, 6.223], [9.968, 1.146, 5.454], [8.322, 0.862, 12.139], [7.302, 5.615, 9.346], [4.015, 5.354, 6.336], [6.361, 6.863, 8.914], [9.177, 10.267, 5.887], [2.065, 8.623, 9.75], [5.682, 0.603, 11.903], [8.077, 5.046, 8.057], [1.966, 3.726, 12.595], [4.268, 0.68, 11.083], [6.271, 4.652, 10.189], [9.425, 8.375, 11.225], [3.062, 4.476, 10.319], [10.093, 8.05, 9.785], [4.538, 0.789, 9.488], [9.489, 7.119, 12.339], [1.707, 4.679, 9.444], [4.184, 5.686, 7.945], [3.1, 8.3, 10.987], [8.884, 2.545, 8.169], [4.571, 6.675, 5.548], [6.017, 2.934, 6.311], [1.333, 4.062, 6.552], [6.996, 1.43, 11.443], [2.764, 7.542, 12.347], [7.249, 5.429, 12.552], [3.526, 9.821, 11.429], [9.097, 10.41, 7.527], [0.446, 3.538, 11.896], [2.568, 8.235, 5.567], [3.528, 2.058, 11.528], [8.727, 3.839, 7.196], [10.237, 9.65, 11.928], [7.039, 1.322, 9.823], [7.56, 3.459, 6.106], [8.778, 5.69, 11.974], [10.188, 4.301, 6.558], [6.878, 2.923, 12.021], [1.618, 2.688, 5.717], [0.97, 7.788, 8.92], [1.35, 6.211, 9.118], [9.823, 0.68, 11.562], [4.386, 8.223, 7.644], [2.25, 1.138, 17.338], [6.209, 0.022, 7.563], [9.831, 0.802, 9.962], [0.701, 8.116, 7.385], [10.209, 9.089, 5.367], [0.562, 3.928, 10.338], [3.364, 3.667, 11.676], [6.171, 10.5, 5.933], [0.667, 1.459, 7.823], [8.548, 5.815, 10.377], [4.692, 4.34, 12.334], [4.25, 7.431, 10.188], [5.818, 1.536, 5.472], [7.659, 10.104, 5.357], [1.819, 3.884, 8.073], [4.148, 8.184, 6.021], [5.887, 1.155, 8.673], [1.2, 8.951, 6.081], [4.926, 4.071, 5.918], [9.696, 1.158, 8.413], [5.078, 9.391, 5.432], [9.749, 4.471, 12.466], [6.236, 4.375, 11.79], [1.77, 10.483, 6.093], [5.759, 2.565, 7.882], [5.814, 0.628, 15.804], [4.306, 2.494, 23.219], [0.306, 9.497, 21.63], [1.354, 6.016, 17.72], [6.365, 4.348, 19.733], [5.604, 9.565, 19.474], [6.972, 7.744, 22.116], [3.902, 8.815, 16.343], [4.309, 5.992, 23.218], [3.163, 0.744, 23.64], [7.912, 8.664, 15.646], [5.605, 7.742, 23.588], [5.906, 4.444, 16.575], [0.308, 5.996, 21.63], [5.557, 9.496, 21.632], [3.044, 0.701, 14.908], [0.353, 4.244, 23.585], [8.082, 2.494, 21.827], [8.085, 5.994, 21.825], [4.041, 4.634, 16.732], [7.041, 2.46, 18.114], [1.613, 7.655, 19.985], [4.286, 8.082, 19.15], [5.545, 6.321, 19.531], [6.921, 6.396, 18.02], [0.534, 3.147, 17.718], [8.413, 4.244, 23.638], [0.394, 5.903, 19.536], [5.554, 2.495, 21.632], [3.164, 7.745, 23.64], [1.38, 0.68, 19.912], [9.343, 4.948, 18.669], [0.303, 2.493, 21.627], [9.558, 2.493, 23.215], [3.162, 4.244, 23.643], [3.875, 3.065, 18.339], [5.604, 4.243, 23.588], [9.561, 9.493, 23.218], [6.754, 0.738, 20.073], [9.557, 5.993, 23.215], [0.356, 0.745, 23.587], [7.536, 4.44, 17.777], [1.721, 4.244, 22.114], [2.834, 9.495, 21.828], [5.894, 9.259, 15.842], [5.557, 5.993, 21.631], [6.62, 9.132, 17.783], [3.361, 6.335, 15.847], [1.577, 4.248, 20.006], [8.415, 0.746, 23.642], [4.308, 9.494, 23.217], [6.971, 0.744, 22.117], [1.423, 8.472, 14.844], [0.5, 9.304, 19.402], [8.362, 7.834, 17.695], [3.968, 5.776, 18.428], [2.832, 2.495, 21.829], [2.835, 5.993, 21.828], [5.539, 2.335, 19.461], [5.604, 0.746, 23.589], [1.721, 0.743, 22.113], [2.94, 7.49, 17.68], [5.226, 8.388, 14.051], [8.083, 9.494, 21.834], [1.723, 7.744, 22.114], [4.668, 0.662, 18.657], [8.414, 7.741, 23.642], [0.355, 7.745, 23.586], [6.97, 4.244, 22.114], [9.45, 9.776, 18.047], [0.008, 4.822, 16.656], [1.865, 2.405, 18.876], [3.493, 3.138, 15.557], [6.76, 7.864, 20.078], [1.548, 8.966, 17.739], [8.286, 0.882, 18.0], [3.213, 7.745, 14.339], [8.657, 3.847, 16.21], [9.865, 8.429, 14.934], [9.668, 7.636, 19.251], [6.532, 8.51, 12.539], [4.098, 1.421, 16.55], [0.2, 1.939, 12.16], [1.938, 2.397, 14.556], [0.815, 3.981, 15.084], [1.757, 10.19, 16.006], [7.853, 8.712, 11.043], [9.489, 2.112, 15.575], [0.414, 0.866, 14.957], [9.343, 6.55, 16.519]]}, "structure_after_r2SCAN": {"cell_angstrom": [10.5, 10.5, 29.0], "elements": "Si O Si O O Si Si O Si O O O O Si O Si O O O O Si O Si O O Si Si Si O O O O Si O O Si O O O Si O O O Si O Si O O O O O O O Si Si O O O O O O O Si Si Si O Si O O Si O O O Hf O O O Hf Hf O Hf O O O O O O O O O O Hf O O O Hf O O O Hf O O O O O Hf O O O Hf O Hf O Hf Hf O Hf O O O O O Hf Hf O Hf Hf O O O Hf O Hf Hf O O Hf O O O Hf O Hf Hf O O O Hg Sc O Hg O Hg Sc O Sc O Sc O Hg O O", "tags": "000011000110111111111010000111101010110101001101010011001110000000001100122111212212122122211111112122112221221221221211122211112212211221222111111111111111111111", "positions_angstrom": [[4.75, 7.036, 8.704], [2.42, 5.132, 5.958], [0.911, 1.338, 6.223], [9.968, 1.146, 5.454], [8.332, 0.908, 12.136], [7.28, 5.602, 9.333], [4.015, 5.354, 6.336], [6.361, 6.863, 8.914], [9.177, 10.267, 5.887], [2.086, 8.699, 9.613], [5.68, 0.57, 11.882], [8.077, 5.046, 8.057], [1.946, 3.794, 12.535], [4.253, 0.674, 11.088], [6.258, 4.636, 10.172], [9.401, 8.406, 11.189], [3.08, 4.429, 10.277], [10.106, 8.038, 9.78], [4.535, 0.81, 9.491], [9.427, 7.146, 12.298], [1.714, 4.684, 9.445], [4.184, 5.686, 7.945], [3.038, 8.326, 10.892], [8.884, 2.545, 8.169], [4.571, 6.675, 5.548], [6.017, 2.934, 6.311], [1.333, 4.062, 6.552], [6.983, 1.422, 11.439], [2.492, 7.484, 12.11], [7.201, 5.45, 12.522], [3.496, 9.812, 11.403], [9.097, 10.41, 7.527], [0.424, 3.608, 11.899], [2.568, 8.235, 5.567], [3.52, 2.05, 11.556], [8.727, 3.839, 7.196], [10.237, 9.664, 11.875], [7.043, 1.317, 9.815], [7.56, 3.459, 6.106], [8.719, 5.72, 11.94], [10.188, 4.301, 6.558], [6.825, 2.915, 12.002], [1.618, 2.688, 5.717], [0.97, 7.788, 8.92], [1.39, 6.225, 9.114], [9.83, 0.702, 11.57], [4.386, 8.223, 7.644], [1.799, 0.997, 16.872], [6.209, 0.022, 7.563], [9.832, 0.84, 9.966], [0.701, 8.116, 7.385], [10.209, 9.089, 5.367], [0.539, 3.978, 10.328], [3.348, 3.665, 11.67], [6.171, 10.5, 5.933], [0.667, 1.459, 7.823], [8.512, 5.859, 10.349], [4.666, 4.368, 12.311], [4.243, 7.456, 10.172], [5.818, 1.536, 5.472], [7.659, 10.104, 5.357], [1.819, 3.884, 8.073], [4.148, 8.184, 6.021], [5.887, 1.155, 8.673], [1.2, 8.951, 6.081], [4.926, 4.071, 5.918], [9.696, 1.158, 8.413], [5.078, 9.391, 5.432], [9.672, 4.496, 12.395], [6.204, 4.373, 11.78], [1.77, 10.483, 6.093], [5.759, 2.565, 7.882], [5.444, 0.4, 15.407], [3.876, 2.277, 22.802], [-0.124, 9.28, 21.214], [0.934, 5.796, 17.305], [5.953, 4.118, 19.311], [5.176, 9.346, 19.078], [6.542, 7.526, 21.7], [3.601, 8.532, 15.994], [3.878, 5.775, 22.801], [2.733, 0.527, 23.224], [7.561, 8.456, 15.302], [5.175, 7.525, 23.172], [5.507, 4.263, 16.13], [-0.122, 5.779, 21.214], [5.126, 9.279, 21.216], [2.643, 0.364, 14.544], [-0.077, 4.026, 23.169], [7.652, 2.276, 21.411], [7.654, 5.777, 21.409], [3.649, 4.382, 16.337], [6.624, 2.243, 17.689], [1.205, 7.422, 19.565], [3.881, 7.842, 18.774], [5.132, 6.096, 19.124], [6.505, 6.173, 17.616], [0.104, 2.946, 17.324], [7.982, 4.027, 23.222], [-0.024, 5.677, 19.125], [5.123, 2.278, 21.215], [2.734, 7.528, 23.223], [0.978, 0.466, 19.487], [8.924, 4.736, 18.242], [-0.127, 2.276, 21.211], [9.128, 2.276, 22.798], [2.732, 4.027, 23.227], [3.464, 2.842, 17.949], [5.174, 4.026, 23.171], [9.13, 9.276, 22.802], [6.328, 0.524, 19.654], [9.127, 5.776, 22.799], [-0.074, 0.528, 23.171], [7.126, 4.223, 17.345], [1.291, 4.027, 21.698], [2.404, 9.278, 21.412], [5.566, 9.037, 15.483], [5.126, 5.776, 21.214], [6.252, 8.931, 17.424], [2.959, 6.082, 15.469], [1.166, 4.037, 19.59], [7.984, 0.529, 23.226], [3.878, 9.277, 22.801], [6.541, 0.527, 21.7], [1.079, 8.2, 14.58], [0.097, 9.092, 19.009], [7.95, 7.602, 17.349], [3.564, 5.533, 18.026], [2.401, 2.278, 21.413], [2.405, 5.776, 21.412], [5.133, 2.124, 19.054], [5.174, 0.528, 23.173], [1.29, 0.526, 21.697], [2.533, 7.243, 17.316], [4.973, 8.125, 13.698], [7.653, 9.277, 21.418], [1.293, 7.527, 21.698], [4.248, 0.435, 18.226], [7.984, 7.524, 23.226], [-0.075, 7.528, 23.17], [6.54, 4.027, 21.698], [9.067, 9.574, 17.658], [-0.395, 4.593, 16.237], [1.444, 2.208, 18.479], [3.164, 2.853, 15.162], [6.352, 7.646, 19.661], [1.198, 8.779, 17.378], [7.892, 0.678, 17.612], [2.918, 7.59, 14.103], [8.25, 3.636, 15.777], [9.532, 8.196, 14.694], [9.267, 7.421, 18.866], [6.398, 8.393, 12.327], [3.717, 1.141, 16.166], [0.233, 1.976, 12.139], [1.568, 2.083, 14.268], [0.42, 3.7, 14.679], [1.274, 9.966, 15.658], [7.846, 8.777, 10.981], [9.054, 1.892, 15.152], [-0.049, 0.597, 14.579], [8.92, 6.32, 16.126]]}, "run_times": ["melt and quench of 2 cells with the learned potential PET-MAD, 64 runs (162 atoms): 2,800 to 8,957 s each on 4 vCPUs (AMD EPYC, Intel Xeon).", "r²SCAN relaxation, 122 runs (162 atoms): 133 to 1,452 s each on 16 vCPUs (AMD EPYC, Intel Xeon).", "HSE06 single point, 2 runs (162 atoms): 422 to 810 s each on 16 vCPUs (AMD EPYC, Intel Xeon)."]}